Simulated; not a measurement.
{"formula": "Ni8AlB2", "space_group": "C2/m", "property": "plasma frequency and Fermi velocity", "method": {"name": "r²SCAN", "program": "The DFT code and BoltzTraP2 26.3.1", "known_error": "In our tests on 28 metals, its plasma frequencies missed the measured ones by 13% in the median and were mostly too high, most of all in the magnets Fe and FeSn, at 1.7 and 2.6 times the measured."}, "notes": ["BoltzTraP2 interpolated the bands from 4181 irreducible k-points. The sums over the Fermi surface are at 300 K, without spin–orbit coupling. The plasma frequency is Drude's, unscreened. All electrons are taken to have one mean free path λ, which isn't calculated. Correlations that make electrons heavier are left out."], "structure": {"cell": {"a": 6.303, "b": 9.264, "c": 3.881, "beta": 105.08}, "sites": [["Ni", "4g", 0, 0.2537, 0], ["Ni", "4i", 0.394, 0, 0.201], ["Ni", "8j", 0.1993, 0.1304, 0.5854], ["Al", "2a", 0, 0, 0], ["B", "4h", 0, 0.316, 0.5]], "relaxed_in": "r²SCAN", "starting_structure": "a calculated one from the Alexandria database"}, "values": {"plasma_frequency_eV": 3.41, "rms_fermi_velocity_1e5_m_per_s": 2.74, "resistivity_times_mean_free_path_1e-16_ohm_m2": 12.6, "lowest_plasma_frequency_eV": 3.15, "highest_plasma_frequency_eV": 3.8, "resistivity_times_mean_free_path_along_best_axis_1e-16_ohm_m2": 10.7, "resistivity_times_mean_free_path_along_worst_axis_1e-16_ohm_m2": 14.2}, "ground_state": {"method": "r²SCAN", "program": "dft", "energy_above_hull_meV_per_atom": 100, "magnetic_order": "none"}, "notes_on_the_results": {"notes": ["The plasma frequency is 3.80 eV at 10° from [10−1], 3.24 along b and 3.15 at 18° from [101], with a root mean square of 3.41. On their own k-mesh, these sums have 0.59 states per eV and atom at the Fermi level.", "The resistivity times λ is 10.7 × 10⁻¹⁶ Ω m² at 6° from [10−1], 13.4 at 21° from [101] and 14.2 along b, with a harmonic mean of 12.6."]}, "run_times": {"this_property": ["r²SCAN single point with band energies, 12 runs (11 atoms, 441 k-points): from 10 s (bands at 320 k-points) to 49 s (bands at 836 k-points) on 16 vCPUs, summing to 6.1 min.", "BoltzTraP2, band interpolation and Boltzmann transport, 3 runs (11 atoms, 8 bands): from 4 s (192 irreducible k-points) to 11 s (1,486 irreducible k-points) on 4 vCPUs (Intel Xeon), summing to 20 s.", "BoltzTraP2, band interpolation and Boltzmann transport (11 atoms, 8 bands, 4,181 irreducible k-points): 46 s on 32 vCPUs (AMD EPYC).", "Together these used 2.1 vCPU-hours."]}}